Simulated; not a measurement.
{"formula": "La2IrZnIn", "space_group": "P2_1/m", "property": "Bader charges", "method": {"name": "r²SCAN, with Bader's analysis of the density", "program": "our DFT code", "known_error": "In our tests on over 100 crystals, our DFT code's and VASP's mean charges of an element differed by 0.01 e in the median, and by about 0.3 e at most, in perchlorates, where our DFT code's match a calculation with all the electrons."}, "notes": ["Sites are numbered by element in the order of the structure's list, and are given only where an element's atoms differ by 0.05 e or more.", "A Bader charge is not an oxidation state: in a salt it's usually smaller, and in an alloy it also counts how the atoms share the space.", "Our own script averages the atoms' charges, and gives any maximum of the density on a bond between two like atoms of a non-metal or metalloid to those atoms.", "Electrons between the atoms, as in an electride, count as an atom's unless the density has a maximum there.", "The values leave out spin–orbit coupling."], "structure": {"cell": {"a": 7.384, "b": 4.54, "c": 8.058, "beta": 107.46}, "sites": [["La", "2e", 0.1363, 0.25, 0.3363], ["La", "2e", 0.2772, 0.25, 0.9488], ["Ir", "2e", 0.8753, 0.25, 0.9089], ["Zn", "2e", 0.5541, 0.25, 0.6763], ["In", "2e", 0.6604, 0.25, 0.351]], "relaxed_in": "r²SCAN", "starting_structure": "a calculated one from the Alexandria database"}, "values": {"mean_charges_e": {"La": 1.36, "Ir": -1.5, "Zn": -0.26, "In": -0.96}, "charges_of_unlike_sites_e": {"La1": 1.41, "La2": 1.32}, "mean_basin_volumes_Å3": {"La": 24.4, "Ir": 26.8, "Zn": 19.1, "In": 34.1}}, "ground_state": {"method": "r²SCAN", "program": "our DFT code", "energy_above_hull_meV_per_atom": 47, "magnetic_order": "none"}, "run_times": {"this_property": ["Our DFT code, r²SCAN single point with Bader charges (10 atoms, 336 k-points): 27 s on 16 vCPUs (AMD EPYC)."]}}